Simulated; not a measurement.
{"formula": "C13H9Fe2NO6S", "space_group": "P-1", "property": "refractive index and optical absorption", "method": {"name": "r²SCAN+rVV10 by independent particles, moved to HSE06's gap, without excitons, local fields, phonons or spin–orbit coupling", "program": "dft", "known_error": "In our tests on three crystals of molecules or rare-gas atoms the refractive index was 6 to 9% too high, partly because their relaxed cells are denser than the measured ones."}, "notes": ["The onsets rest on HSE06's gap, which is too narrow in such crystals, and leave out excitons, which lower a real edge and so take back much of that error, or reverse it. In our two tests, that gap lay 0.3 and 0.4 eV above the measured edge of absorption.", "Coordinates of k are in the reciprocal axes of the conventional cell.", "The remaining notes are on the crystal's structure and ground state.", "In a crystal of molecules, the gap in r²SCAN+rVV10 was typically 35 to 45% narrower than by G₀W₀ in our tests."], "caution": "Some of these results are doubtful; see the notes after them.", "structure": {"cell": {"a": 7.774, "b": 8.133, "c": 12.375, "alpha": 97.61, "beta": 94.07, "gamma": 108.63}, "sites": [["N", "2i", 0.0637, 0.2098, 0.3], ["H", "2i", 0.0367, 0.3907, 0.425], ["H", "2i", 0.0346, 0.0637, 0.9167], ["H", "2i", 0.1417, 0.8898, 0.155], ["H", "2i", 0.1561, 0.2261, 0.7441], ["H", "2i", 0.1902, 0.8266, 0.4897], ["H", "2i", 0.2892, 0.1446, 0.5744], ["H", "2i", 0.3029, 0.6751, 0.0507], ["H", "2i", 0.4089, 0.7985, 0.1799], ["H", "2i", 0.4534, 0.2391, 0.9248], ["Fe", "2i", 0.2384, 0.3998, 0.2293], ["Fe", "2i", 0.5056, 0.2826, 0.2193], ["C", "2i", 0.0089, 0.0392, 0.2532], ["C", "2i", 0.0093, 0.7474, 0.6094], ["C", "2i", 0.08, 0.9919, 0.1489], ["C", "2i", 0.0722, 0.4831, 0.1818], ["C", "2i", 0.117, 0.0911, 0.703], ["C", "2i", 0.1358, 0.8693, 0.5622], ["C", "2i", 0.1907, 0.0456, 0.6096], ["C", "2i", 0.3361, 0.5514, 0.3491], ["C", "2i", 0.3389, 0.5664, 0.6741], ["C", "2i", 0.3545, 0.817, 0.8532], ["C", "2i", 0.4172, 0.5384, 0.1527], ["C", "2i", 0.433, 0.1291, 0.3066], ["C", "2i", 0.4219, 0.7043, 0.1118], ["O", "2i", 0.0296, 0.4524, 0.8505], ["O", "2i", 0.2332, 0.4651, 0.6077], ["O", "2i", 0.2612, 0.8803, 0.8981], ["O", "2i", 0.3832, 0.0274, 0.3639], ["O", "2i", 0.4041, 0.6551, 0.4264], ["O", "2i", 0.453, 0.5176, 0.8661], ["S", "2i", 0.2414, 0.1793, 0.1052]], "relaxed_in": "r²SCAN+rVV10", "starting_structure": "a measured one from the Crystallography Open Database"}, "values": {"refractive_index_at_long_wavelengths": 1.93, "electronic_permittivity": 3.71, "refractive_index_at_589_nm": 2.02, "refractive_index_at_589_nm_by_polarisation": {"at 19° from c": 1.91, "at 52° from b": 1.99, "at 31° from a": 2.14}, "birefringence_at_long_wavelengths": 0.163, "birefringence_at_589_nm": 0.23, "abbe_number": 12, "onset_of_direct_absorption_at_1_per_μm_eV": 3.36, "onset_above_band_gap_eV": 0.02, "onset_of_direct_absorption_at_10_per_μm_eV": 3.38, "direct_absorption_at_589_nm_per_μm": 0, "efficiency_of_an_ideal_solar_cell_0.5_μm_thick_by_direct_absorption_percent": 1.9}, "ground_state": {"method": "r²SCAN+rVV10", "program": "dft", "energy_above_hull_meV_per_atom": 296, "magnetic_order": "none"}, "notes_on_the_results": {"notes": ["Every transition is moved up by 0.90 eV, which makes the least direct gap 3.36 eV, as in HSE06. That is also its band gap, to within 0.02 eV.", "The transition across r²SCAN+rVV10's least direct gap, at a point near k = (0.42, −0.53, 0.41), is weak: its Kane energy 2|p|²/m is 0.10 eV, as a mean over polarisations. The first transition at that point whose mean Kane energy is 1 eV or more lies 2.22 eV higher. But absorption is strong just above that gap, so the transition across the least direct gap doesn't describe the edge.", "Some polarisation reaches 1 per μm at 3.36 eV, and at 3.53 eV all of them do, a spread of 0.17 eV. The first polarisation lies at 22° from a and the last at 41° from c, 89° apart.", "Up to 10 eV, the mean ε₂, smoothed by 0.1 eV, has peaks of 3.3 at 3.5 eV, 6.3 at 6.2 eV and 4.5 at 6.8 eV.", "If this gap lies between the filled and the empty d levels of Fe, HSE06 may overstate it, since in pyrite it sets such levels over 1 eV farther apart than GW does (Zhang and Jiang, 2021, Front. Chem. 9, 747972). The onsets would then be too high, and the index too low.", "The remaining notes are on the crystal's structure and ground state.", "Its volume ends 8% smaller than in the measured structure from which it began. The calculation leaves out thermal and zero-point expansion."]}, "run_times": {"this_property": ["HSE06 single point with band energies (64 atoms, 12 k-points, bands at 8 k-points): 2.3 min on 32 vCPUs (Intel Xeon).", "r²SCAN+rVV10 single point with independent-particle optics (64 atoms, 24 k-points, 327 bands, k·p interpolation between the k-points): 1.8 min on 16 vCPUs (Intel Xeon).", "r²SCAN+rVV10 single point with independent-particle optics (64 atoms, 24 k-points, 1 k-point for the optics, 106 empty bands): 90 s on 16 vCPUs (Intel Xeon).", "Together these used 2.1 vCPU-hours."]}}